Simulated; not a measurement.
{"property": "capture of carriers at a defect's level", "host": "orthorhombic Si₂N₂O", "formula": "Si2N2O", "space_group": "Cmc2_1", "defect": "F on a site of O", "symbol": "F_O", "level": "(+1/0)", "series": ["Capture at the levels of F_O in orthorhombic Si₂N₂O", "Capture at the (+1/0) level of F_O in orthorhombic Si₂N₂O, alone and with a neighbouring defect", "Capture at the (+1/0) level of defects on a site of O in orthorhombic Si₂N₂O", "Capture at the (+1/0) level of F on an anion's site, in several hosts"], "method": "Every value is calculated by DFT, and not measured, in our plane-wave PAW DFT code. Each is under its method's name: the screened hybrid HSE06; DD-r²SCAN, which is r²SCAN with a share of 1/ε∞ = 0.311 of unscreened exact exchange; the middle-range hybrid HISS; or plain r²SCAN, whose gap is too narrow. The cell has 160 sites, on r²SCAN's lattice, with one mean-value k-point and smooth cutoffs centred on 510 eV (HSE06 and HISS) and 570 eV (DD-r²SCAN and r²SCAN). Each charge's start came from a search of many sites, shapes and spins in r²SCAN and HSE06, on an earlier build. HSE06 relaxed those starts. To find two states that a downhill path joins, one charge's structure is then given the other charge and relaxed. Each method relaxed both states at those spins, and followed each along the line through the minima, with closed shells kept unpolarised. Lower electronic states were searched for at both minima's structures, and not at the other points. The points take a looser SCF tolerance than the default, which moved a test's energy by under 0.2 meV. Where the carrier leaves its orbital on the defect, the difference of the two curves is extended as a straight line. Levels have Kumagai and Oba's correction (Phys. Rev. B 89, 195205), and count from that method's own band edges. The ions beyond the cell are added, as a second vibration that a point charge displaces, to the relaxation energies, Huang–Rhys factors, light, barriers and cross-sections. Cross-sections follow Alkauskas, Yan and Van de Walle (Phys. Rev. B 90, 075202), on each method's anharmonic curves. All take HSE06's electron–phonon coupling with the bands within 26 meV of the edge, uncorrected for the cell's charge, and a point charge's Sommerfeld factor at HSE06's harmonic mean mass. That analysis is by our own code. There is no spin–orbit coupling, dispersion term, vibrational entropy or narrowing of the gap by vibrations.", "lab_check": {"result": "This kind missed most of the marks that were set before it was compared with measurements. Only its levels passed. The figures are HSE06's, mostly for Si, Ge and GaN, and no gate oxide or silicon nitride was checked.", "levels": "Passed in HSE06 and DD-r²SCAN, and missed in the other two. 55 of 57 were found, and missed by 0.13 eV on average (10% of the gap), and by up to 0.67. DD-r²SCAN's missed by 0.13, HISS's by 0.18 and r²SCAN's by 0.28. Differences within a host missed by 0.14 eV, which is 90% of their mean size, though those over 0.2 eV had the right sign in 93% of pairs. The only three in oxides (Ga₂O₃ and ZnO) were all about 0.4 eV too shallow (34 to 71% of their depth). HSE06's gaps of GaN and AlN are 8% too narrow, and the other hybrids' 5 to 16% too wide. Oxides' gaps may be further off.", "relaxation_energies": "Missed. 20 were too large by 0.17 eV on average (53% of the measured mean), as an offset and not a factor, and the other hybrids' were larger still. In GaN about 0.07 eV of that comes from how the measured ones are defined. Changes within a host were good to 28%, and those over 0.1 eV had the right sign in 96% of pairs. Ten phonon energies were 37% too low, largely as they leave out the ions beyond the cell.", "light": "Missed. All 16 energies were too low, by 0.45 eV on average (17%; DD-r²SCAN's missed by 12% and HISS's by 11%) and by up to 1.3 in ZnO, though changes over 0.2 eV within a host all had the right sign. Ten widths in GaN were within 11% on average, but their order was unreliable.", "cross_sections": "Missed badly. 30 of 44 got a value. The 16 that release under three times their relaxation energy were off by a median factor of 10, and by up to 10⁵. The other 14 were off by a median factor of about 6,000, and by up to 10¹⁰ or more, nearly all too low, as were all 7 at attractive centres.", "barriers": "Missed. The cross-sections' own had a value for only 11, which missed by 0.02 eV on average, or as much as their size. Of the 16 classical barriers on the curves, 8 were under 0.1 eV, and the rest were 0.12 to 2.3 eV. So a high barrier or a small cross-section here doesn't show that the real capture is slow."}, "known_error": "A random sample, of 69 levels of 25 defects, was repeated in HSE06 in a cell about twice as large, at one k-point. In gaps over 2 eV the levels moved by 0.3% of the gap on average, the relaxation energies by 1.5% of their mean and the barriers by 5% of theirs. In narrower gaps those were 1.3%, 7% and 27%, the last mostly in a few cases. Cross-sections typically moved under twofold, but at worst by over 10⁵ (in Ge). By the later, fuller set of those repeats, about one in nine distances between the minima, and one in seven Huang–Rhys factors, moved by 10% or more. Searching 26 crossings in all coordinates changed their barriers by about 20% of their mean, and lowered 5 by over 0.1 eV. In a small cell, VASP's HSE06 repeated 172 sums of the two relaxation energies to 0.3% of their mean in the wider gaps, and to 0.5% in the narrower. In one more it ended in another electronic state, and was 55% higher. A barrier that rests on an extended curve is rough. Searching 61 defects again, with three times the random moves, found a lower state at 7 of their 183 stable charges (4%).", "definitions": "Q is the mass-weighted distance along the straight line from the higher charge's minimum (x = 0) to the lower's (x = 1). A charge's relaxation energy is its energy at the other's structure above its own minimum. Its phonon energy is from the cell's curvature along Q about that minimum, and its Huang–Rhys factor counts the phonons in its relaxation. A barrier on the curves is the least classical energy at which the two states meet, with the carrier at its band's edge. Tunnelling or a crossing off the line can make a real activation energy far lower, and a repulsive centre's field adds to it. Marcus's is (released − λ)²/4λ, for the mean relaxation energy λ, where the two are within twofold. A capture is inverted if it releases more than the final charge's relaxation energy. Light's energies are vertical ones, between the level and that band's edge. They're given where they lie in the gap and both charges keep the carrier on the defect, and don't show that it glows. A width is at half height, for a Gaussian. It takes one vibration along the line for all those in the cell, and so is narrower than they would give wherever soft and stiff ones both take part. A cross-section is for direct capture by many phonons alone, into one final structure, and is the coefficient over √(3kT/m), with the density-of-states mass. It leaves out capture through excited or hydrogen-like states, other vibrations, Auger capture and light, so a real one can be far larger. The carrier is taken to be in its band, though many oxides trap holes by themselves. A host's atom between the sites, with an empty site beside it, has sometimes just swung aside by about 1 Å, with its bonds whole. A small v is a vacancy.", "notes_with_values_in_HSE06_unless_they_name_another_method": ["Some of these results are doubtful; see the notes after them."], "band_gap_eV": {"HSE06": 6.6, "DD-r²SCAN": 8.05, "HISS": 7.43, "r²SCAN": 5.63}, "level_above_valence_band_eV": {"HSE06": 4.5, "DD-r²SCAN": 5.27, "HISS": 5.03, "r²SCAN": 3.78}, "distance_between_the_minima_u½Å": {"HSE06": 5.53, "DD-r²SCAN": 5.59, "HISS": 5.58, "r²SCAN": 5.49}, "longest_move_of_an_atom_Å": {"HSE06": 0.96, "DD-r²SCAN": 0.97, "HISS": 0.97, "r²SCAN": 0.96}, "part_of_each_relaxation_energy_from_ions_beyond_the_cell_eV": 0.24, "states": [{"charge": 1, "net_spin_μB": 0, "structure_in_HSE06": "One F lies on a 2-fold site of O, with 2 Si at 1.79 Å.", "relaxation_energy_eV": {"HSE06": 2.62, "DD-r²SCAN": 2.7, "HISS": 2.77, "r²SCAN": 2.54}, "phonon_energy_meV": {"HSE06": 52, "DD-r²SCAN": 52, "HISS": 52, "r²SCAN": 51}, "Huang_Rhys_factor": {"HSE06": 48.0, "DD-r²SCAN": 49.0, "HISS": 50.0, "r²SCAN": 47.0}}, {"charge": 0, "net_spin_μB": 1, "structure_in_HSE06": "One Si lies between the sites, with 3 N at 1.72 to 1.74 Å. One F lies on a 2-fold site of O, with 1 Si at 1.59 Å. A 4-fold site of Si is empty, 1.15 Å from the Si and 1.78 Å from the F. Those two atoms are 2.92 Å apart.", "relaxation_is_a_rough_one_from_an_extended_curve_in": "HSE06, DD-r²SCAN, HISS and r²SCAN", "relaxation_energy_eV": {"HSE06": 3.19, "DD-r²SCAN": 3.29, "HISS": 3.25, "r²SCAN": 3.13}, "phonon_energy_meV": {"HSE06": 39, "DD-r²SCAN": 40, "HISS": 40, "r²SCAN": 39}, "Huang_Rhys_factor": {"HSE06": 77.0, "DD-r²SCAN": 78.0, "HISS": 77.0, "r²SCAN": 75.0}}], "electron_capture": {"reaction": "F_O(+1) + e⁻ → F_O(0)", "centre": "attractive", "energy_released_eV": {"HSE06": 2.1, "DD-r²SCAN": 2.78, "HISS": 2.4, "r²SCAN": 1.84}, "barrier_rests_on_an_extended_curve_in": "HSE06, DD-r²SCAN, HISS and r²SCAN", "barrier_on_the_curves_eV": {"DD-r²SCAN": 0.06}, "Marcus's_barrier_eV": {"HSE06": 0.06, "DD-r²SCAN": 0.0, "HISS": 0.03, "r²SCAN": 0.09}, "absorbed_light_that_frees_the_carrier_eV": {"HSE06": 4.72, "DD-r²SCAN": 5.48, "HISS": 5.16, "r²SCAN": 4.38}, "doubts_on_the_cross_section": "An attractive centre often captures much faster through its hydrogen-like states. A value over 9.3e-14 cm² passes what s-wave scattering allows at 300 K, so it only shows that the capture is very fast.", "direct_multiphonon_cross_section_at_300_K_cm²": {"HSE06": 1.8e-15, "DD-r²SCAN": 4e-13, "HISS": 1.7e-14, "r²SCAN": 1.6e-16}, "its_range_among_the_hybrids_in_decades": 2.3, "in_HSE06": {"coupling_eV_per_u½Å": 0.049, "coupling_taken_at": "F_O(0)", "Sommerfeld_factor_at_300_K": 18.0, "coefficient_at_300_K_cm³_per_s": 3.1e-08, "cross_section_cm²": {"150 K": 1.2e-16, "450 K": 6.9e-15}, "its_activation_energy_near_300_K_eV": 0.1}}, "hole_capture": {"reaction": "F_O(0) + h⁺ → F_O(+1)", "centre": "neutral", "energy_released_eV": {"HSE06": 4.5, "DD-r²SCAN": 5.27, "HISS": 5.03, "r²SCAN": 3.78}, "Marcus's_barrier_eV": {"HSE06": 0.22, "DD-r²SCAN": 0.43, "HISS": 0.34, "r²SCAN": 0.08}, "emitted_light_eV": {"HSE06": 1.88, "DD-r²SCAN": 2.56, "HISS": 2.27, "r²SCAN": 1.25}, "its_width_at_0_K_eV": {"HSE06": 0.62, "DD-r²SCAN": 0.64, "HISS": 0.65, "r²SCAN": 0.6}, "doubts_on_the_cross_section": "The coupling along the line is very weak, as it is where symmetry forbids it, so other vibrations, or a band just past the edge, may carry the capture.", "direct_multiphonon_cross_section_at_300_K_cm²": {"HSE06": "under 1e-24", "DD-r²SCAN": "under 1e-24", "HISS": "under 1e-24", "r²SCAN": 4e-22}, "in_HSE06": {"coupling_eV_per_u½Å": 0.0008, "coupling_taken_at": "F_O(0)", "Sommerfeld_factor_at_300_K": 1.0}}, "agreement_between_methods": {"the_level_lies": {"in the gap's upper half": "HSE06, DD-r²SCAN, HISS and r²SCAN"}, "the_lower_barrier_on_the_curves_is": {"the electron's": "HSE06, DD-r²SCAN, HISS and r²SCAN"}, "the_electron's_capture_is": {"not inverted": "HSE06, DD-r²SCAN, HISS and r²SCAN"}, "the_hole's_capture_is": {"inverted": "HSE06, DD-r²SCAN, HISS and r²SCAN"}, "range_of_λ_among_the_hybrids_as_percent_of_its_mean": 3}, "atoms_in_HSE06": {"orbital_that_takes_the_carrier": "By Löwdin's projections at x = 0.44 and one k-point, which can make like atoms differ, it has 55% on Si2 (mostly p), 8% on N4 (mostly p), 8% on N3 (mostly p) and 6% on N1 (mostly p), and 4% on the half of the atoms that is furthest from the defect.", "bonds_and_near_distances_that_change_most_Å_from_+1_to_0": ["Si2–F1 1.785 → 2.925", "Si1–F1 1.785 → 1.588", "Si2–N4 1.678 → 1.737", "Si2–N3 1.678 → 1.717", "Si2–N1 1.684 → 1.722", "Si1–N2 1.678 → 1.711"], "columns": "atom | place at x = 0, in Å from the defect's middle | move to x = 1, in Å | moments at x = 0 and 1, in μB | Bader charges likewise", "nearest_atoms": ["F1 | 0.00 0.00 0.00 | 0.16 0.09 0.07 | 0.00 0.00 | -0.93 -0.89", "Si1 | 1.74 -0.32 -0.22 | -0.07 0.05 0.02 | 0.00 0.00 | 3.21 3.25", "Si2 | -1.74 -0.32 -0.22 | -0.95 -0.14 -0.06 | 0.00 0.54 | 3.21 2.42", "N1 | -1.95 -1.80 0.56 | -0.12 -0.03 0.01 | 0.00 0.07 | -2.38 -2.40", "N2 | 2.46 0.98 0.57 | 0.12 -0.01 -0.01 | 0.00 0.00 | -2.38 -2.39", "N3 | -2.46 0.98 0.57 | -0.07 0.03 0.03 | 0.00 0.08 | -2.38 -2.38", "N4 | -1.96 -0.42 -1.88 | -0.09 0.01 0.00 | 0.00 0.08 | -2.38 -2.38", "O1 | -4.44 -2.71 0.04 | -0.03 -0.17 0.03 | 0.00 0.03 | -1.69 -1.70"]}, "curves_in_HSE06": {"columns": "x | Q in u½Å | the cell's energy in eV above its own minimum, of F_O(+1) | of F_O(0). Brackets mark a point that the curve leaves out, as one charge's electrons are changing their state there or before it, and a dash one that wasn't obtained.", "points": ["-0.36 | -2.01 | 2.684 | (4.366)", "-0.30 | -1.64 | 1.466 | (3.227)", "-0.22 | -1.20 | 0.637 | (2.471)", "-0.16 | -0.88 | 0.294 | (2.168)", "0.00 | 0.00 | 0.000 | (1.934)", "0.11 | 0.61 | 0.078 | (2.024)", "0.22 | 1.23 | 0.249 | (2.006)", "0.33 | 1.84 | 0.458 | 1.689", "0.44 | 2.46 | 0.683 | 1.313", "0.56 | 3.07 | 0.925 | 0.923", "0.67 | 3.69 | 1.196 | 0.561", "0.78 | 4.30 | 1.517 | 0.266", "0.89 | 4.92 | 1.906 | 0.070", "1.00 | 5.53 | 2.379 | 0.000", "1.16 | 6.41 | 3.220 | 0.153", "1.31 | 7.27 | 4.225 | 0.602", "1.48 | 8.18 | 5.473 | 1.388", "1.66 | 9.18 | 7.015 | 2.572"]}, "host_crystal": {"primitive_cell_Å": ["0.0000 0.0000 4.8559", "4.4423 2.7505 0.0000", "-4.4423 2.7505 0.0000"], "supercell_matrix": [[-2, 2, 1], [-2, -2, -1], [0, -2, 1]], "nearest_image_Å": 13.5, "means_over_directions_in_r²SCAN": {"optical_permittivity": 3.21, "static_permittivity": 5.98, "mean_longitudinal_optical_phonon_meV": 130}, "masses_of_one_band_and_valley_in_HSE06": {"electron": {"density_of_states": 0.46, "harmonic_mean": 0.46}, "hole": {"density_of_states": 2.3, "harmonic_mean": 2.3}}}, "notes_on_the_results": {"notes_with_values_in_HSE06_unless_they_name_another_method": ["F_O(0) is never the lowest charge (a negative U), by at least 0.63 eV: +1 and -1 are equal at 3.87 eV from the valence band's edge.", "In HSE06, DD-r²SCAN, HISS and r²SCAN an atom moves by over 0.6 Å, so one straight vibration describes the change only roughly."]}, "run_times": ["HSE06 relaxation and search for lower electronic states in our DFT code, 3 runs (160 atoms): 16 to 20 s each on one H100.", "HSE06 in our DFT code: both charges' relaxations, the points of both curves, and the searches for lower electronic states (160 atoms): 178 s on one H100.", "HSE06 relaxation of the perfect supercell, and band edges in the primitive cell, in our DFT code (160 atoms): 15 s on one H200.", "HSE06 electron–phonon couplings with the band edges in our DFT code (160 atoms): 79 s on one H100.", "DD-r²SCAN in our DFT code: both charges' relaxations, the points of both curves, and the searches for lower electronic states (160 atoms): 258 s on one H100.", "DD-r²SCAN relaxation of the perfect supercell, and band edges in the primitive cell, in our DFT code (160 atoms): 17 s on one H100.", "HISS in our DFT code: both charges' relaxations, the points of both curves, and the searches for lower electronic states (160 atoms): 259 s on one H100.", "HISS relaxation of the perfect supercell, and band edges in the primitive cell, in our DFT code (160 atoms): 36 s on one H200.", "r²SCAN in our DFT code: both charges' relaxations, the points of both curves, and the searches for lower electronic states (160 atoms): 790 s on 32 vCPUs (AMD EPYC 9755).", "r²SCAN relaxation of the perfect supercell, and band edges in the primitive cell, in our DFT code (160 atoms): 16 s on 32 vCPUs (AMD EPYC 9755)."]}